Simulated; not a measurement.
{"formula": "BiInSeS2", "space_group": "P2_1/m", "property": "spin–orbit splittings at the band edges", "method": {"name": "r²SCAN with spin–orbit coupling", "program": "dft", "known_error": "In our tests on 11 semiconductors with no atom heavier than tellurium, r²SCAN's split-off energies were typically 5% under the measured ones (in Carrier and Wei, arXiv:cond-mat/0403409), while its gaps are usually too narrow, and its spin splittings have had only one test against measurement (Sakano et al., arXiv:1205.3005)."}, "notes": ["The bands, and so the gap, were made self-consistent with spin–orbit coupling, with no atom moved.", "The crystal has an inversion, which with time reversal keeps every level twofold, so no band's spins are split.", "Coordinates of k are in the reciprocal axes of the conventional cell.", "The remaining notes are on the crystal's structure and ground state.", "With spin–orbit coupling a gap in r²SCAN+rVV10 is usually too narrow, so it needn't be nearer the real one than the gap without."], "caution": "The crystal's structure or ground state is in some doubt; see the notes after the results.", "structure": {"cell": {"a": 6.403, "b": 5.333, "c": 7.867, "beta": 83.37}, "sites": [["Bi", "2e", 0.2504, 0.25, 0.0869], ["In", "2e", 0.1221, 0.25, 0.6382], ["Se", "2e", 0.4806, 0.25, 0.7508], ["S", "2e", 0.8935, 0.25, 0.933], ["S", "2e", 0.9365, 0.25, 0.3801]], "relaxed_in": "r²SCAN+rVV10", "starting_structure": "a calculated one from the Alexandria database"}, "values": {"r²SCAN_gap_without_the_coupling_eV": 1.57, "r²SCAN_gap_with_the_coupling_eV": 1.44, "valence_top_at": "near k = (0, 0.42, 0)", "conduction_bottom_at": "near k = (0.26, 0, −0.08)", "valence_spin_splitting_meV": 0, "valence_spin_splitting_coefficient_α_eV_Å": 0, "conduction_spin_splitting_meV": 0, "conduction_spin_splitting_coefficient_α_eV_Å": 0}, "ground_state": {"method": "r²SCAN+rVV10", "program": "dft", "energy_above_hull_meV_per_atom": 110, "magnetic_order": "none"}, "notes_on_the_results": {"notes": ["Without the coupling, neither edge is a threefold level that lies clear of the other bands, so no split-off energy is given.", "The remaining notes are on the crystal's structure and ground state.", "Spin–orbit coupling narrows the gap in r²SCAN+rVV10 little, if at all. In our tests on such compounds of Pb, Bi or Po, that gap was typically 20 to 30% narrower than HSE06's, which may itself be too wide."]}, "run_times": {"this_property": ["r²SCAN single point, 2 runs (10 atoms): 8 s (36 k-points) and 16 s (150 k-points) on 4 vCPUs (AMD EPYC).", "r²SCAN single point with band energies (10 atoms, 36 k-points, bands at 97 k-points): 13 s on 16 vCPUs (AMD EPYC).", "r²SCAN single point with band energies, 4 runs (10 atoms, 36 k-points): from 9 s (bands at 15 k-points) to 19 s (bands at 65 k-points) on 4 vCPUs (AMD EPYC), summing to 47 s.", "r²SCAN+SOC single point with band energies (10 atoms, 36 k-points, with a search for the band edges over many further k-points): 16 s on 16 vCPUs (AMD EPYC).", "Together these used 12 vCPU-minutes."]}}